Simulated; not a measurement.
{"formula": "MgZrPd4Zn2", "space_group": "P4/mmm", "property": "Bader charges", "method": {"name": "r²SCAN, with Bader's analysis of the density", "program": "our DFT code", "known_error": "In our tests on over 100 crystals, our DFT code's and VASP's mean charges of an element differed by 0.01 e in the median, and by about 0.3 e at most, in perchlorates, where our DFT code's match a calculation with all the electrons."}, "notes": ["A Bader charge is not an oxidation state: in a salt it's usually smaller, and in an alloy it also counts how the atoms share the space.", "Our own script averages the atoms' charges, and gives any maximum of the density on a bond between two like atoms of a non-metal or metalloid to those atoms.", "Electrons between the atoms, as in an electride, count as an atom's unless the density has a maximum there."], "values": {"mean_charges_e": {"Mg": 1.6, "Zr": 1.73, "Pd": -0.95, "Zn": 0.24}, "mean_basin_volumes_Å3": {"Mg": 5.4, "Zr": 12.7, "Pd": 20.0, "Zn": 13.0}}, "structure": {"cell": {"a": 4.57, "c": 5.95}, "sites": [["Mg", "1a", 0, 0, 0], ["Zr", "1d", 0.5, 0.5, 0.5], ["Pd", "4i", 0, 0.5, 0.2426], ["Zn", "1b", 0, 0, 0.5], ["Zn", "1c", 0.5, 0.5, 0]], "relaxed_in": "r²SCAN", "starting_structure": "a calculated one from the Open Quantum Materials Database"}, "ground_state": {"method": "r²SCAN", "program": "our DFT code", "energy_above_hull_meV_per_atom": 25, "magnetic_order": "none"}, "run_times": {"this_property": ["Our DFT code, r²SCAN single point with Bader charges (8 atoms, 720 k-points): 27 s on 4 vCPUs (AMD EPYC)."]}}